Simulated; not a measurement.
{"formula": "Eu3NbO6", "space_group": "P2_1/c", "property": "surface energy and work function", "of": {"face": "(0 1 0)", "termination": "O, with O at 0.27 Å and EuO at 1.02 Å beneath it as cut"}, "method": {"name": "r²SCAN on a slab", "program": "dft", "known_error": "In our r²SCAN tests on four faces of Fe and Ni, work functions were 0.25 to 1.0 eV too low, and Fe's mean surface energy matched measurement; other magnets' are untested."}, "notes": ["The slab was started in the crystal's magnetic order, and no other was tried at the face.", "Its f electrons can settle in other orbitals than the crystal's, which isn't checked directly. In our tests that moved a metal's surface energy by about 0.1 J/m², and made an oxide's far too high.", "The surface stress is rough: in our test on one face of a metal, it went from 0.8 to 1.9 N/m with the mesh and the thickness.", "The moments are sizes, for each element's outermost atoms, however deep those lie. Each is within a sphere whose radius is about 0.4 of its atom's shortest bond, so a change in that bond at the face changes the value by that alone.", "The cut breaks 16.8 Eu–O (2.35 to 2.75 Å) and 4.2 Nb–O (2.02 Å) bonds per nm², for the two new faces together.", "The slab is bare and stoichiometric. A learned potential (PET-OMat) chose its cut and starting positions, from which r²SCAN relaxed it. A reconstruction may have been missed, and no other thickness was tried.", "The remaining notes are on the crystal's structure and ground state.", "r²SCAN can make the volume of a compound of divalent Eu 5% too small.", "r²SCAN puts europium's filled 4f states too high, so the real gap may be much wider than r²SCAN's.", "r²SCAN can choose the wrong magnetic order, or give one to a crystal that really has none."], "caution": "The crystal's structure or ground state is in some doubt; see the notes after the results.", "structure": {"cell": {"a": 5.75, "b": 6.009, "c": 10.078, "beta": 124.76}, "sites": [["Eu", "2a", 0, 0, 0], ["Eu", "4e", 0.2633, 0.0567, 0.7456], ["Nb", "2d", 0.5, 0, 0.5], ["O", "4e", 0.1573, 0.0508, 0.274], ["O", "4e", 0.2732, 0.6786, 0.0546], ["O", "4e", 0.3983, 0.2233, 0.07]], "relaxed_in": "r²SCAN", "starting_structure": "a calculated one from the Materials Project", "slab": {"atoms": 40, "thickness_A": 12.0, "surface_cell": {"a": 5.75, "b": 8.28, "gamma": 90.0}}}, "values": {"surface_energy_J_per_m2": 0.99, "work_function_eV": 3.12, "tensile_surface_stress_averaged_over_directions_N_per_m": 0.7, "outer_atoms_move_out_from_slab_middle_A": {"O": -0.45}, "moment_within_spheres_of_topmost_atoms_μB": {"Eu": 6.43}, "their_moment_within_spheres_in_the_crystal_μB": {"Eu": 6.49}}, "ground_state": {"method": "r²SCAN", "program": "dft", "energy_above_hull_meV_per_atom": 0, "magnetic_order": "ferromagnetic", "kind_of_order_is_decided_in_this_method": false}, "notes_on_the_results": {"notes": ["The remaining notes are on the crystal's structure and ground state.", "Its Eu has a moment of about 6 μB, which marks it as trivalent, or nearly so. The real trivalent ion has no moment in its ground state, since its orbital moment, which is left out here, cancels its spin. r²SCAN also puts its one empty majority-spin 4f level at or just above the Fermi level, which closes any real gap or makes it far too narrow.", "The magnetic order is undecided, since the lowest states are too close to rank with confidence."]}, "run_times": {"this_property": ["The learned potential PET-OMat, first guess at the structure, which DFT may not use (20 atoms): 9 s on 4 vCPUs (AMD EPYC).", "The learned potential PET-OMat, screening and relaxations of candidate slabs, 4 runs (at most 96 atoms): from 99 s (1 face) to 8.2 min (14 faces) on 16 vCPUs (AMD EPYC), summing to 15 min.", "r²SCAN relaxation in a fixed cell, 3 runs (40 atoms, spin-polarised, cell with vacuum, 6 steps): from 2.6 min (30 k-points) to 6.7 min (42 k-points) on 16 vCPUs (AMD EPYC), summing to 13 min.", "r²SCAN single point, 3 runs (40 atoms, spin-polarised, cell with vacuum): from 2.6 min (63 k-points) to 15 min (90 k-points) on 16 vCPUs, summing to 22 min.", "r²SCAN single point, 3 runs (20 atoms, spin-polarised): from 2.1 min (720 k-points) to 2.5 min (756 k-points) on 16 vCPUs, summing to 6.8 min.", "Together these used 15 vCPU-hours.", "These runs were for 3 cuts of its faces together."]}}